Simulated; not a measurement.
{"series": "Reduction of M(VI) with only water's ligands, at a net charge of +2, to M(V), with a proton for each electron", "what_changes": "the element M", "about": "These values are gathered from the members' own records, and the series may have further members that aren't given here. A pair of members is compared in the methods that have both. The methods disagree on it if two put it in opposite orders, each by more than any stated margin, and it's otherwise too close to tell if one is within that margin. Signs are counted likewise. A percentage is null where the mean size is within the margin. Agreement between methods doesn't show that they're right.", "quantities": [{"quantity": "standard potential against the hydrogen electrode, in V, with 12 outer waters", "methods_and_checks": ["Single points in def2-TZVPD and SMD water, with any CCSD(T) in a local approximation (DLPNO) and near its basis limit, on B3LYP-D4's structures and vibrations of the lowest forms that a learned potential proposed, at 25 °C. Any CCSD(T) has ωB97M-V's outer waters. All methods share their arrangements, which scatter by about 6 kJ/mol a solute, so small differences between members may be chance. Against 76 potentials that were measured, or follow from measured constants, ωB97M-V's values with 12 outer waters were 0.20 V off on average (34% of their mean size), with a mean error of +0.12. The other methods' average misses were: PBE0-D3(BJ) 0.19, r²SCAN-D4 0.31, CCSD(T) 0.08 (on 12). Between like-charged cases that differ only in the ion or the ligand, the 104 changes were off by 35% of their measured mean size, and 96% of the 83 of 0.2 V or more had the right sign. Within one oxidation state, the 46 changes were off by 14% of their measured mean size, and 100% of the 35 of 0.2 V or more had the right sign. The check of ωB97M-V, whose marks were 0.3 V, 50% and 85%, was passed."], "members": [{"member": "Mo", "note": "[MoO₂(H₂O)₄]²⁺ + H⁺ + e⁻ ⇌ [MoO(OH)(H₂O)₄]²⁺.", "ωB97M-V": 0.54, "PBE0-D3(BJ)": 0.33, "r²SCAN-D4": -0.01}, {"member": "W", "note": "[WO(OH)₂(H₂O)₃]²⁺ + H⁺ + e⁻ ⇌ [WO(OH)(H₂O)₄]²⁺.", "ωB97M-V": 0.06, "PBE0-D3(BJ)": -0.07, "r²SCAN-D4": -0.42}], "agreement": {"margin": 0.05, "all methods": {"on_each_member's_sign": {"agree": 0, "disagree": 1, "too_close_to_tell": 1}, "on_each_pair's_order": {"agree": 1, "disagree": 0}}, "PBE0-D3(BJ) against ωB97M-V": {"on_each_member's_sign": {"agree": 1, "disagree": 1}, "on_each_pair's_order": {"agree": 1, "disagree": 0}, "mean_difference": -0.17, "mean_absolute_difference_as_percent_of_the_mean_size": 56.7, "mean_absolute_difference_in_changes_between_members_as_percent_of_their_mean_size": 16.7}, "r²SCAN-D4 against ωB97M-V": {"on_each_member's_sign": {"agree": 0, "disagree": 1, "too_close_to_tell": 1}, "on_each_pair's_order": {"agree": 1, "disagree": 0}, "mean_difference": -0.515, "mean_absolute_difference_as_percent_of_the_mean_size": 171.7, "mean_absolute_difference_in_changes_between_members_as_percent_of_their_mean_size": 14.6}}}, {"quantity": "standard potential against the hydrogen electrode, in V, with no outer waters", "methods_and_checks": ["Single points in def2-TZVPD and SMD water, with any CCSD(T) in a local approximation (DLPNO) and near its basis limit, on B3LYP-D4's structures and vibrations of the lowest forms that a learned potential proposed, at 25 °C. Each species' form was chosen by ωB97M-V, allowing for outer waters, and so needn't be its lowest without them, or in another method. Against 76 potentials that were measured, or follow from measured constants, ωB97M-V's values with no outer waters were 0.47 V off on average (83% of their mean size), with a mean error of +0.43. The other methods' average misses were: PBE0-D3(BJ) 0.36, r²SCAN-D4 0.27, LC-ωPBE-D3(BJ) 0.44, CCSD(T) 0.29 (on 12). Between like-charged cases that differ only in the ion or the ligand, the 104 changes were off by 29% of their measured mean size, and 99% of the 83 of 0.2 V or more had the right sign. Within one oxidation state, the 46 changes were off by 18% of their measured mean size, and 100% of the 35 of 0.2 V or more had the right sign. The check of ωB97M-V, whose marks were 0.3 V, 50% and 85%, was missed."], "members": [{"member": "Mo", "note": "[MoO₂(H₂O)₄]²⁺ + H⁺ + e⁻ ⇌ [MoO(OH)(H₂O)₄]²⁺.", "ωB97M-V": 0.69, "PBE0-D3(BJ)": 0.6, "r²SCAN-D4": 0.27, "LC-ωPBE-D3(BJ)": 0.78}, {"member": "W", "note": "[WO(OH)₂(H₂O)₃]²⁺ + H⁺ + e⁻ ⇌ [WO(OH)(H₂O)₄]²⁺.", "ωB97M-V": 0.15, "PBE0-D3(BJ)": 0.05, "r²SCAN-D4": -0.27, "LC-ωPBE-D3(BJ)": 0.23}], "agreement": {"margin": 0.05, "all methods": {"on_each_member's_sign": {"agree": 1, "disagree": 1}, "on_each_pair's_order": {"agree": 1, "disagree": 0}}, "PBE0-D3(BJ) against ωB97M-V": {"on_each_member's_sign": {"agree": 1, "disagree": 0, "too_close_to_tell": 1}, "on_each_pair's_order": {"agree": 1, "disagree": 0}, "mean_difference": -0.095, "mean_absolute_difference_as_percent_of_the_mean_size": 22.6, "mean_absolute_difference_in_changes_between_members_as_percent_of_their_mean_size": 1.9}, "r²SCAN-D4 against ωB97M-V": {"on_each_member's_sign": {"agree": 1, "disagree": 1}, "on_each_pair's_order": {"agree": 1, "disagree": 0}, "mean_difference": -0.42, "mean_absolute_difference_as_percent_of_the_mean_size": 100.0, "mean_absolute_difference_in_changes_between_members_as_percent_of_their_mean_size": 0.0}, "LC-ωPBE-D3(BJ) against ωB97M-V": {"on_each_member's_sign": {"agree": 2, "disagree": 0}, "on_each_pair's_order": {"agree": 1, "disagree": 0}, "mean_difference": 0.085, "mean_absolute_difference_as_percent_of_the_mean_size": 20.2, "mean_absolute_difference_in_changes_between_members_as_percent_of_their_mean_size": 1.9}}}]}